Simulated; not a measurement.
{"formula": "LiSr3IrO6", "space_group": "C2/c", "property": "vacancy", "of": {"defect": "Sr vacancy", "site": ["Sr", "4e", 0, 0.3924, 0.25], "charge": 0}, "method": {"name": "r²SCAN supercell, relaxed in a fixed cell", "program": "dft", "known_error": "In 25 pure metals the vacancy's energy was 0.3 eV from the measured one on average and up to 1.1 eV off, and five vacancies other than O's in compounds with a gap were 0.2 to 1.1 eV too low; no alloy or metallic compound was checked, and of magnetic compounds only two oxides, whose O vacancies were 0.3 and 0.9 eV too high."}, "notes": ["It is in an antiferromagnetic supercell of 88 atoms that repeats every 11.1 Å.", "In the compound the chemical potential of Sr is at most its element's, and wherever it is lower, the vacancy costs less by as much.", "Only the neutral defect was calculated, though in a crystal with a gap a charged one may cost less.", "An element's sites are numbered in the order in which the structure lists them.", "The values leave out spin–orbit coupling.", "The remaining notes are on the crystal's structure and ground state.", "The magnetic orders were compared without spin–orbit coupling, which is strong on Ir, and can change which is lowest.", "r²SCAN can choose the wrong magnetic order, or give one to a crystal that really has none."], "caution": "The crystal's structure or ground state is in some doubt; see the notes after the results.", "structure": {"cell": {"a": 9.163, "b": 9.646, "c": 6.757, "beta": 92.5}, "sites": [["Li", "4e", 0, 0.7391, 0.25], ["Sr", "4e", 0, 0.3924, 0.25], ["Sr", "8f", 0.1842, 0.0713, 0.3934], ["Ir", "4c", 0.25, 0.25, 0], ["O", "8f", 0.0721, 0.1524, 0.0553], ["O", "8f", 0.1297, 0.4138, 0.9137], ["O", "8f", 0.2264, 0.1843, 0.7184]], "relaxed_in": "r²SCAN", "starting_structure": "a calculated one from the Materials Project"}, "values": {"formation_energy_with_its_atom_put_in_its_element_eV": 6.21, "the_same_with_no_atom_moved_eV": 7.43, "element_as": "fcc Sr (space group Fm-3m, ferromagnetic in r²SCAN, unlike the real metal; the moments lower that metal by about 8 meV per Sr atom)", "change_of_net_moment_muB": 0.0}, "ground_state": {"method": "r²SCAN", "program": "dft", "energy_above_hull_meV_per_atom": 0, "magnetic_order": "antiferromagnetic"}, "notes_on_the_results": {"notes": ["Of the sites that DFT relaxed, the cheapest is Sr1.", "Relaxing moves the nearest atoms: 8 O by 0.10 Å outwards on average.", "The crystal's gap in r²SCAN is 0.37 eV, and the vacancy leaves 2.0 empty states in it, about 0.2 eV above the valence band.", "Relaxed again without the vacancy, the supercell stays 0.06 eV above the undistorted crystal, so the vacancy is set against the undistorted one, with only 0.05 eV taken off for that. A learned potential (PET-OMat) gave DFT its first guesses, and found no other low minimum by pushing the atoms around this vacancy. From the undistorted crystal, DFT reached the same energy. Eight further starting structures for DFT had a new bond between two of the vacancy's anions. Those gave no clearly lower form. Also relaxed: Sr2 from its first guess, 0.08 eV higher (its largest move is O's 0.18 Å); Sr1 from a starting structure with bonded anions, 3.35 eV higher (its largest move is O's 1.24 Å and its shortest new contact is O–O at 1.47 Å); Sr2 from a starting structure with bonded anions, 3.38 eV higher (its largest move is O's 1.18 Å and its shortest new contact is O–O at 1.47 Å); Sr2 from a starting structure with bonded anions, 3.44 eV higher; Sr1 from a starting structure with bonded anions, 3.55 eV higher; Sr2 from a starting structure with bonded anions, 3.60 eV higher; Sr1 from a starting structure with bonded anions, 3.83 eV higher.", "The remaining notes are on the crystal's structure and ground state.", "The crystal's relaxation began in space group R-3c with 22 atoms in the primitive cell, and didn't keep that symmetry.", "Against the structure on which the magnetic orders were first compared, the lowest one's relaxation strains the crystal by up to 1.3% and shifts atoms by up to 0.11 Å.", "The ground state's band edges weren't searched for again with spin–orbit coupling, so its gap with that may be too wide.", "Without a U, the gap in r²SCAN of a compound with moments on an open d shell can be several times too narrow.", "By the formula's charges, its Ir has four 5d electrons, and in an octahedron spin–orbit coupling usually leaves such an ion with no moment (J = 0). So the real crystal may well have no moments on Ir, and no order of them. In our tests K₂OsBr₆ and Ba₂YIrO₆ kept their moments even with the coupling, though both are really non-magnetic (Warzanowski et al., doi:10.1103/PhysRevB.108.125120, 2023; and Hammerath et al., arXiv:1707.06027, 2017)."]}, "run_times": {"this_property": ["The learned potential PET-OMat, relaxations of a supercell with a vacancy (87 atoms, 2 defect positions): 2.5 min on 16 vCPUs (AMD EPYC).", "r²SCAN relaxation in a fixed cell, 12 runs (8 k-points, spin-polarised): from 2.0 min (88 atoms, 7 steps) to 5.6 min (87 atoms, 20 steps) on 16 vCPUs (AMD EPYC), summing to 41 min.", "r²SCAN single point, 18 runs (spin-polarised): from 12 s (44 atoms, 16 k-points) to 4.7 min (87 atoms, 36 k-points) on 16 vCPUs (AMD EPYC), summing to 26 min.", "Together these used 18 vCPU-hours.", "Its runs, timed or not, include those on the perfect crystal, but not any shared ones behind its element's energy."]}}